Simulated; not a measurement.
{"series": "Core levels after adsorption of CFx on bare Ru(0001)", "what_changes": "the number of F", "about": "These values are gathered from the members' own records, and the series may have further members that aren't given here. A pair of members is compared in the methods that have both. The methods disagree on it if two put it in opposite orders, each by more than any stated margin, and it's otherwise too close to tell if one is within that margin. Signs are counted likewise. A percentage is null where the mean size is within the margin. Agreement between methods doesn't show that they're right.", "quantities": [{"quantity": "C 1s binding energy from the Fermi level, in eV", "methods_and_checks": ["Plane-wave PAW DFT in VASP 6.6.1, as the difference of total energies with and without a core hole, corrected on a surface for the hole's periodic images. Each functional takes the same structure, which r²SCAN+rVV10 in our DFT code relaxed, mostly from a learned potential's proposal. Each element's binding energies are tied to one measured line, so the functionals' agreement on their size shows little, and it's their changes between members that test them. The runs have a frozen core, and on our test molecules r²SCAN's 2p shifts of Al, Si, P and S were on average 6 to 7% larger than all-electron PySCF's, by up to 0.6 eV, and some metals' were off by as large a share or more. A small shift whose initial- and final-state parts nearly cancel can be off by a larger one. A member with unlike atoms of an element gives the sort that its note names. Unless the quantity names an element, that atom can be of another element from one member to the next, as the one that binds comes first. Outside metals each face has its own zero, its vacuum level, so a change of binding energy between faces includes that of their potentials, and spectra wouldn't show it as it stands. Members can differ in their site and coverage, and their own records have the known errors."], "members": [{"member": "CF", "note": "1s of C in CF, bonded to F, and to 3 Ru of the surface; its sort is unchecked against measurements", "r²SCAN": 284.84, "RPBE": 284.88, "PBEsol": 285.09}, {"member": "CF2", "note": "1s of C in CF2, bonded to 2 F, and to 2 Ru of the surface; its sort is unchecked against measurements", "r²SCAN": 286.51, "RPBE": 286.52, "PBEsol": 286.71}, {"member": "CF3", "note": "1s of C in CF3, bonded to 3 F, and to Ru of the surface; its sort is unchecked against measurements", "r²SCAN": 289.49, "RPBE": 289.33, "PBEsol": 289.44}], "agreement": {"margin": 0.1, "all methods": {"on_each_member's_sign": {"agree": 3, "disagree": 0}, "on_each_pair's_order": {"agree": 3, "disagree": 0}}, "RPBE against r²SCAN": {"on_each_member's_sign": {"agree": 3, "disagree": 0}, "on_each_pair's_order": {"agree": 3, "disagree": 0}, "mean_difference": -0.0367, "mean_absolute_difference_as_percent_of_the_mean_size": 0.0, "mean_absolute_difference_in_changes_between_members_as_percent_of_their_mean_size": 4.3}, "PBEsol against r²SCAN": {"on_each_member's_sign": {"agree": 3, "disagree": 0}, "on_each_pair's_order": {"agree": 3, "disagree": 0}, "mean_difference": 0.133, "mean_absolute_difference_as_percent_of_the_mean_size": 0.1, "mean_absolute_difference_in_changes_between_members_as_percent_of_their_mean_size": 6.5}}}, {"quantity": "F 1s binding energy from the Fermi level, in eV", "methods_and_checks": ["Plane-wave PAW DFT in VASP 6.6.1, as the difference of total energies with and without a core hole, corrected on a surface for the hole's periodic images. Each functional takes the same structure, which r²SCAN+rVV10 in our DFT code relaxed, mostly from a learned potential's proposal. Each element's binding energies are tied to one measured line, so the functionals' agreement on their size shows little, and it's their changes between members that test them. The runs have a frozen core, and on our test molecules r²SCAN's 2p shifts of Al, Si, P and S were on average 6 to 7% larger than all-electron PySCF's, by up to 0.6 eV, and some metals' were off by as large a share or more. A small shift whose initial- and final-state parts nearly cancel can be off by a larger one. A member with unlike atoms of an element gives the sort that its note names. Unless the quantity names an element, that atom can be of another element from one member to the next, as the one that binds comes first. Outside metals each face has its own zero, its vacuum level, so a change of binding energy between faces includes that of their potentials, and spectra wouldn't show it as it stands. Members can differ in their site and coverage, and their own records have the known errors."], "members": [{"member": "CF", "note": "1s of F in CF, bonded to C; its sort is unchecked against measurements", "r²SCAN": 685.41, "RPBE": 685.45, "PBEsol": 685.47}, {"member": "CF2", "note": "1s of F in CF2, bonded to C, and to Ru of the surface; its sort is unchecked against measurements", "r²SCAN": 685.09, "RPBE": 685.07, "PBEsol": 685.14}, {"member": "CF3", "note": "1s of F in CF3, bonded to C; its sort is unchecked against measurements", "r²SCAN": 685.86, "RPBE": 685.78, "PBEsol": 685.82}], "agreement": {"margin": 0.1, "all methods": {"on_each_member's_sign": {"agree": 3, "disagree": 0}, "on_each_pair's_order": {"agree": 3, "disagree": 0}}, "RPBE against r²SCAN": {"on_each_member's_sign": {"agree": 3, "disagree": 0}, "on_each_pair's_order": {"agree": 3, "disagree": 0}, "mean_difference": -0.02, "mean_absolute_difference_as_percent_of_the_mean_size": 0.0, "mean_absolute_difference_in_changes_between_members_as_percent_of_their_mean_size": 15.6}, "PBEsol against r²SCAN": {"on_each_member's_sign": {"agree": 3, "disagree": 0}, "on_each_pair's_order": {"agree": 3, "disagree": 0}, "mean_difference": 0.0233, "mean_absolute_difference_as_percent_of_the_mean_size": 0.0, "mean_absolute_difference_in_changes_between_members_as_percent_of_their_mean_size": 13.0}}}, {"quantity": "shift from the substrate's own line, of a surface atom that the species has changed, in eV", "methods_and_checks": ["Plane-wave PAW DFT in VASP 6.6.1, as the difference of total energies with and without a core hole, corrected on a surface for the hole's periodic images. Each functional takes the same structure, which r²SCAN+rVV10 in our DFT code relaxed, mostly from a learned potential's proposal. Each element's binding energies are tied to one measured line, so the functionals' agreement on their size shows little, and it's their changes between members that test them. The runs have a frozen core, and on our test molecules r²SCAN's 2p shifts of Al, Si, P and S were on average 6 to 7% larger than all-electron PySCF's, by up to 0.6 eV, and some metals' were off by as large a share or more. A small shift whose initial- and final-state parts nearly cancel can be off by a larger one. A member with unlike atoms of an element gives the sort that its note names. Unless the quantity names an element, that atom can be of another element from one member to the next, as the one that binds comes first. Outside metals each face has its own zero, its vacuum level, so a change of binding energy between faces includes that of their potentials, and spectra wouldn't show it as it stands. Members can differ in their site and coverage, and their own records have the known errors."], "members": [{"member": "CF", "note": "3d5/2 of surface Ru bonded to 9 Ru, and to C of the species; its sort is unchecked against measurements", "r²SCAN": -0.26, "RPBE": -0.26, "PBEsol": -0.26}, {"member": "CF2", "note": "3d5/2 of surface Ru bonded to 9 Ru, and to C of the species; its sort is unchecked against measurements", "r²SCAN": -0.31, "RPBE": -0.3, "PBEsol": -0.3}, {"member": "CF3", "note": "3d5/2 of surface Ru bonded to 9 Ru, and to C of the species; its sort is unchecked against measurements", "r²SCAN": -0.24, "RPBE": -0.24, "PBEsol": -0.23}], "agreement": {"margin": 0.1, "all methods": {"on_each_member's_sign": {"agree": 3, "disagree": 0}, "on_each_pair's_order": {"agree": 0, "disagree": 0, "too_close_to_tell": 3}}, "RPBE against r²SCAN": {"on_each_member's_sign": {"agree": 3, "disagree": 0}, "on_each_pair's_order": {"agree": 0, "disagree": 0, "too_close_to_tell": 3}, "mean_difference": 0.00333, "mean_absolute_difference_as_percent_of_the_mean_size": 1.2, "mean_absolute_difference_in_changes_between_members_as_percent_of_their_mean_size": null}, "PBEsol against r²SCAN": {"on_each_member's_sign": {"agree": 3, "disagree": 0}, "on_each_pair's_order": {"agree": 0, "disagree": 0, "too_close_to_tell": 3}, "mean_difference": 0.00667, "mean_absolute_difference_as_percent_of_the_mean_size": 2.5, "mean_absolute_difference_in_changes_between_members_as_percent_of_their_mean_size": null}}}]}